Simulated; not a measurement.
{"formula": "K3InP2", "space_group": "Ibam", "property": "lattice thermal conductivity", "of": {"temperature_K": 600}, "method": {"name": "the phonons' Boltzmann equation with three-phonon, four-phonon and isotope scattering, and wave-like tunnelling between branches, on forces from r²SCAN+rVV10", "program": "The DFT code, phono3py 4.13 and FourPhonon 1.3, with our own scripts for the force constants", "known_error": "In our tests near 300 K, some in PBEsol, crystals that were too anharmonic for this method or had imaginary modes came out at 0.3 to 4 times the measured value."}, "notes": ["The crystal is taken as perfectly ordered, and any mixing of its elements on one kind of site, as in a solid solution, would usually lower the conductivity, and greatly if their masses differ widely.", "Wavevectors q are in the reciprocal axes of the conventional cell.", "The remaining notes are on the crystal's structure and ground state.", "The gap in r²SCAN+rVV10 is typically 20 to 30% too narrow, by our tests."], "caution": "Some of these results are doubtful; see the notes after them.", "structure": {"cell": {"a": 7.574, "b": 14.449, "c": 6.754}, "sites": [["K", "4a", 0, 0, 0.25], ["K", "8j", 0.2068, 0.3174, 0], ["In", "4b", 0.5, 0, 0.25], ["P", "8j", 0.1905, 0.5982, 0]], "relaxed_in": "r²SCAN+rVV10", "starting_structure": "a calculated one from the Materials Project"}, "values": {"conductivity_W_per_m_K": null}, "ground_state": {"method": "r²SCAN+rVV10", "program": "dft", "energy_above_hull_meV_per_atom": 0, "magnetic_order": "none"}, "notes_on_the_results": {"notes": ["The conductivity isn't settled at 600 K, since in displacements as large as thermal motion's the cubic forces are 34.7% of the harmonic ones, and we trust this perturbation theory only up to 30%. The fitted force constants give no imaginary phonon.", "Its phonons' widths are on average 9.2% of their frequencies, where we trust this perturbation theory only up to 8%. The solution itself came to 0.62 W/(m K), as a mean over directions. That and the figures below may be far off, and count as no values. In our tests, crystals that were too anharmonic mostly came out at 0.4 to 0.9 times their measured conductivities, but CuI at 4 times. The force constants were fitted to the forces in 118 randomly displaced supercells, with Born charges found by perturbation theory with r²SCAN.", "By direction, the solution came to 0.59 W/(m K) along a, 0.60 along b and 0.68 along c.", "The heat capacity is 1.33 MJ/(m³ K). In displacements as large as classical thermal motion's, the cubic forces are 35% of the harmonic ones. The strongest bonds set that figure, which says little of a loosely held atom. Over all the modes, most of which carry little heat, the phonons' widths are on average 9.2% of their frequencies. Four-phonon collisions make 23% of the scattering of those that carry the heat.", "Half of the heat is carried by phonons below 32 cm⁻¹, and nine tenths below 127, in a spectrum that reaches 285. Half is carried by free paths of over 6.4 nm, in modes that hold 0.94% of the heat capacity. Half is carried by phonons that are faster than 1.8 km/s, and half by those that live longer than 3.4 ps. These medians follow whichever modes still carry the heat, so more scattering can raise them.", "By frequency, in steps of 20 cm⁻¹ from zero, the shares of the heat are 27, 34, 12, 6, 5, 4, 3, 2, 0 and 1%, with 5% above 200. By branch, counted from the lowest at each wavevector, the first 6 carry 24, 26, 20, 2, 2 and 2%, and the other 30 together 24%.", "These are the 8 modes with the largest shares of the heat on this mesh of 810 wavevectors, each with its number of equivalent wavevectors, its frequency, speed and lifetime, and their joint share: branch 3 at q = (0, 1/5, 0), ×2, 17 cm⁻¹, 3.8 km/s, 23 ps, 3.4%; branch 3 at q = (1/9, 1/5, 0), ×4, 25 cm⁻¹, 3.6 km/s, 12 ps, 3.0%; branch 2 at q = (0, 1/5, 0), ×2, 11 cm⁻¹, 2.3 km/s, 49 ps, 2.8%; branch 2 at q = (1/9, 0, 0), ×2, 11 cm⁻¹, 2.2 km/s, 39 ps, 2.3%; branch 3 at q = (1/9, 0, 0), ×2, 16 cm⁻¹, 3.1 km/s, 19 ps, 2.1%; branch 1 at q = (1/9, 0, 0), ×2, 11 cm⁻¹, 2.2 km/s, 29 ps, 1.6%; branch 3 at q = (1/9, 1/5, 1/9), ×8, 32 cm⁻¹, 3.4 km/s, 3.7 ps, 1.6%; branch 2 at q = (0, 1/5, 1/9), ×4, 17 cm⁻¹, 2.2 km/s, 15 ps, 1.5%. The modes nearest Γ also stand for the longer waves that the mesh misses, so their shares, and those of the lowest frequencies, depend on the mesh. The four-phonon rates are sampled at random, so the lifetime and share of a mode that is scattered mostly that way can be far off.", "It would be 27% higher without four-phonon scattering, the same with one isotope of each element, and the same by relaxation times, which treat every collision as resisting the flow. Tunnelling between modes gives 31% of it, or 0.19 W/(m K), which is left out of the shares of the heat above. Tunnelling isn't calculated again for any figure in grains, with one isotope or without four-phonon scattering. Our own correction for the longest sound waves, which phono3py's mesh samples poorly, gives 9% of the conductivity. In grains of 100 nm, whose walls scatter every phonon, it is 0.55 W/(m K), or 89% as much.", "At 600 K its phonons are strongly damped. Heat then also shifts their frequencies, which is left out, and can change the value by a third or more.", "A separate calculation of its harmonic spectrum, by frozen waves, found no imaginary mode at its own wavevectors."]}, "run_times": {"this_property": ["Drawing of randomly displaced supercells: 2 s on 4 vCPUs (AMD EPYC).", "r²SCAN+rVV10 single point, 122 runs: from 16 s (36 atoms, 2×2×2 k-mesh) to 88 s (60 atoms, 4 k-points) on 16 vCPUs, summing to 91 min.", "r²SCAN DFPT permittivity and Born charges with their ground state (12 atoms, 72 k-points, 288-point k-mesh for the field's response in a reduced basis): 5.9 min on 16 vCPUs (AMD EPYC).", "phono3py and FourPhonon, phonon Boltzmann transport with three-phonon scattering and randomly sampled four-phonon processes, after a fit of force constants to given forces (12 atoms, 810 three-phonon q-points): 6.7 min on 16 vCPUs (AMD EPYC).", "Together these used 28 vCPU-hours."]}}